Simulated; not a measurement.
{"formula": "GdInCl6", "space_group": "C2", "property": "Mössbauer parameters", "of": {"nucleus": "155Gd"}, "method": {"name": "r²SCAN+rVV10", "program": "dft", "known_error": "In our tests its isomer shifts missed 17 measured ones by 0.02 mm/s on average, of a range of 0.7."}, "notes": ["The parameters are for atoms at rest. Velocities are for the γ ray of 86.5 keV. The coupling is eQVzz, for the ground level's tabulated quadrupole moment Q of +1270 mb (Stone, IAEA, INDC(NDS)-0833, 2021).", "The isomer shift is against a source in SmPd₃, from the density at the nucleus by a straight line that is fitted to the measured shifts of 17 sites. Thirteen of those sites are in closely related silicides, and none is in an oxide. In our tests on three metals, Vzz was 0.4 to 1.6 times the measured one.", "Spin–orbit coupling is left out, which can move the gradients at and beside Gd and In. In our tests it moved some heavy elements' by next to nothing, and Bi's in Bi₂Se₃ by over half.", "The gradients are those of the magnetic state, whose order, uneven filling of the orbitals or slight distortion can give a site a gradient or an asymmetry that the structure's symmetry forbids.", "The remaining notes are on the crystal's structure and ground state.", "The gap of a halide in r²SCAN+rVV10 is typically 25 to 35% too narrow, by our tests.", "r²SCAN+rVV10 can choose the wrong magnetic order, or give one to a crystal that really has none."], "caution": "The crystal's structure or ground state is in some doubt; see the notes after the results.", "structure": {"cell": {"a": 6.667, "b": 11.536, "c": 6.304, "beta": 110.51}, "sites": [["Gd", "2a", 0, 0, 0], ["In", "2a", 0, 0.668, 0], ["Cl", "4c", 0.227, 0.8256, 0.2514], ["Cl", "4c", 0.2317, 0.6633, 0.7578], ["Cl", "4c", 0.2443, 0.5141, 0.2467]], "relaxed_in": "r²SCAN+rVV10", "starting_structure": "a calculated one from the Open Quantum Materials Database"}, "values": {"sites": {"Gd": {"isomer_shift_mm_per_s": 0.51, "quadrupole_coupling_mm_per_s": 2.47, "Vzz_1e21_V_per_m2": 5.6, "asymmetry": 0.29, "Vzz_axis": "at 57° to its shortest bond (to Cl)"}}}, "ground_state": {"method": "r²SCAN+rVV10", "program": "dft", "energy_above_hull_meV_per_atom": 47, "magnetic_order": "ferromagnetic", "kind_of_order_is_decided_in_this_method": false}, "notes_on_the_results": {"notes": ["No hyperfine field is given, since in our tests at Eu and Gd its contact part was 3 to 8 times the whole measured field.", "The remaining notes are on the crystal's structure and ground state.", "The magnetic order is undecided, since the lowest states are too close to rank with confidence.", "The gap depends on the order: in r²SCAN+rVV10 and on the same k-points, another state, with opposed spins and no net moment, has a gap that is 0.06 eV wider."]}, "run_times": {"this_property": ["r²SCAN+rVV10 single point with electric field gradients (8 atoms, 192 k-points, spin-polarised): 67 s on 16 vCPUs (Intel Xeon)."]}}